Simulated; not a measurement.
{"formula": "NdFeO3", "space_group": "Pnma", "property": "relaxed structure and ground state", "method": {"name": "r²SCAN", "program": "our DFT code", "in_general": "The crystal is relaxed with density functional theory in our DFT code, a plane-wave PAW code, using r²SCAN, a meta-GGA functional, with spin. DFT starts from a learned potential's guess (PET-MAD or PET-OMat) where that lies near the starting structure, and from the starting structure too where the guess goes far. A few collinear magnetic orders are tried wherever a moment survives, and the relaxation keeps the starting symmetry unless such an order lowers it. All this is at 0 K, for perfectly ordered crystals, without zero-point energy, spin–orbit coupling, a Hubbard U or long-range dispersion forces.", "caveats": ["Holding 4f in the core leaves false steps in formation energy. Beyond La's own error against measurement, our sesquioxides in plain r²SCAN are bound too weakly by 0.4 eV for each Pr, 0.25 for Nd and 0.1 for Sm, and too strongly by up to 0.1 for Tb to Er and 0.2 for Tm.", "The steps are smaller in alloys. The energy above competing phases mostly cancels these steps. A frozen 4f shell overstates the lanthanides' contraction. In our r²SCAN tests against measured cells, insulators' volumes were typically 2% too large with Pr or Nd and 1 to 2% too small with Dy to Tm, against 0.5% too large with Y, La or Lu.", "Our PAW files hold the 4f electrons of Nd in the core, as those of a trivalent ion, so its 4f moments and levels are left out unless a method treats that shell by name."]}, "notes": ["Nd is calculated as trivalent, with its 4f electrons held in the core, so their moment and levels are left out. Its PAW file is pslibrary's, regenerated by Quantum ESPRESSO 7.5's atomic code with an added f projector that was set by agreement with VASP.", "Holding 4f in the core leaves false steps in formation energy. Beyond La's own error against measurement, our sesquioxides in plain r²SCAN are bound too weakly by 0.4 eV for each Pr, 0.25 for Nd and 0.1 for Sm, and too strongly by up to 0.1 for Tb to Er and 0.2 for Tm. Gd's and Lu's, with 4f in the valence, are 0.15 and 0.2 too weak on that scale. The steps are smaller in alloys. The energy above competing phases mostly cancels these steps. A frozen 4f shell overstates the lanthanides' contraction. In our r²SCAN tests against measured cells, insulators' volumes were typically 2% too large with Pr or Nd and 1 to 2% too small with Dy to Tm, against 0.5% too large with Y, La or Lu."], "structure": {"cell": {"a": 5.616, "b": 7.763, "c": 5.445}, "sites": [["Nd", "4c", 0.0535, 0.25, 0.4873], ["Fe", "4a", 0, 0, 0], ["O", "4c", 0.4768, 0.25, 0.5866], ["O", "8d", 0.2062, 0.546, 0.7063]], "relaxed_in": "r²SCAN", "starting_structure": "a measured one from the Crystallography Open Database", "before_relaxation": {"space_group": "Pnma", "cell": {"a": 5.589, "b": 7.762, "c": 5.449}, "sites": [["Nd", "4c", 0.0491, 0.25, 0.4891], ["Fe", "4a", 0, 0, 0], ["O", "4c", 0.476, 0.25, 0.5866], ["O", "8d", 0.2051, 0.5459, 0.7045]]}}, "values": {"volume_Å3_per_atom": 11.87, "density_g_per_cm3": 6.94, "formation_energy_eV_per_atom": -2.746, "band_gap_eV": 1.69, "least_direct_gap_eV": 1.69, "magnetic_order_without_4f_moments": "antiferromagnetic", "net_spin_moment_without_4f_moments_μB_per_formula_unit": 0.0, "largest_atomic_spin_moment_without_4f_moments_μB": 3.8}, "measured": ["Measured at 293 K: a = 5.589 Å, b = 7.762 Å and c = 5.449 Å (Streltsov and Ishizawa, Acta Crystallographica B, 1999; COD 2003124). The relaxed volume is 0.4% larger. In the measured cell, the relaxed fractional coordinates put every atom within 0.03 Å of its measured place."], "notes_on_the_results": {"notes": ["Relaxed NdFeO₃: space group Pnma, 20 atoms in the primitive cell, 11.87 Å³ per atom, 6.94 g/cm³", "Neighbours: Nd has 8 O at 2.36 to 2.73 Å [1 more O at 3.15 Å]. Fe has 6 O (2 at 2.00, 2 at 2.01 and 2 at 2.03 Å) [FeO₆ octahedron]. O1 has 2 Fe at 2.00 Å (152° apart) and 2 Nd at 2.36 and 2.44 Å. O2 has 2 Fe at 2.01 and 2.03 Å (152° apart) and 3 Nd (1 at 2.40, 1 at 2.58 and 1 at 2.73 Å). The shortest Nd–Fe distance is 3.17 Å, Nd–Nd 3.82 Å and Fe–Fe 3.88 Å.", "Formation energy: −2.746 eV per atom, from double hcp Nd (space group P6_3/mmc), ferromagnetic bcc Fe (space group Im-3m) and O₂ molecules.", "Magnetism: antiferromagnetic, with no net moment. Spins are opposed in all of the Fe–Fe pairs at 3.88 Å and in all at 3.91 Å. The spins form alternating (110) layers, 2.3 Å apart. The pairs that O bridges at over 140° are Fe–O–Fe at 3.88 Å (152°) and 3.91 Å (152°), all opposed. The moments within atomic spheres, whose radii are about 0.4 of each atom's shortest bond and so grow with it, are Fe ±3.80 μB. Nd's 4f moment is left out, since its 4f electrons are held in the core.", "This is the lowest state found from 18 collinear starts. On the structure relaxed from parallel spins, rougher runs with fewer k-points give the states these energies in meV per Fe, by the share of Fe–Fe pairs that are opposed: this order (all at 3.90 Å, all at 3.93 Å and none at 5.46 Å), −288; half at 3.90 Å, all at 3.93 Å and none at 5.46 Å, −248; all at 3.90 Å, half at 3.93 Å and none at 5.46 Å, −208; all at 3.90 Å, half at 3.93 Å and all at 5.46 Å, −206; parallel, 0. With each relaxed and with the full k-points, this state lies 298 meV per Fe below parallel spins. The list leaves out further states, from −205 up. In the list, the state at 0 is a metal.", "Band gap (r²SCAN): 1.69 eV, direct, at the zone-boundary point k = (0, 0.5, 0.5). Here k is in the reciprocal axes of the conventional cell."]}, "run_times": {"this_calculation": ["The learned potential PET-OMat, first guess at the structure, which DFT may not use (20 atoms): 13 s on 4 vCPUs (AMD EPYC).", "Our DFT code, r²SCAN single point, 7 runs (20 atoms): from 13 s (96 k-points, spin-polarised, light settings) to 23 s (72 k-points, spin-polarised, light settings) on 4 vCPUs (AMD EPYC), summing to 2.1 min.", "Our DFT code, r²SCAN single point, 18 runs (spin-polarised): from 7 s (20 atoms, 90 k-points, light settings) to 75 s (40 atoms, 48 k-points, light settings) on 16 vCPUs, summing to 7.9 min.", "Our DFT code, r²SCAN relaxation, 2 runs (20 atoms, spin-polarised): 12 s (36 k-points, 5 steps) and 43 s (180 k-points, 6 steps) on 16 vCPUs (Intel Xeon).", "Our DFT code, r²SCAN single point with band energies, 2 runs (20 atoms, 180 k-points, spin-polarised): 16 s (bands at 39 k-points) and 25 s (bands at 92 k-points) on 16 vCPUs (AMD EPYC).", "Together these used 2.7 vCPU-hours."]}}